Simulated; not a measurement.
{"formula": "Ba5Ga3Al2Sn", "space_group": "P-6m2", "property": "plasma frequency and Fermi velocity", "method": {"name": "r²SCAN", "program": "The DFT code and BoltzTraP2 26.3.1", "known_error": "In our tests on 28 metals, its plasma frequencies missed the measured ones by 13% in the median and were mostly too high, most of all in the magnets Fe and FeSn, at 1.7 and 2.6 times the measured."}, "notes": ["BoltzTraP2 interpolated the bands from 64 irreducible k-points. The sums over the Fermi surface are at 300 K, without spin–orbit coupling. The plasma frequency is Drude's, unscreened. All electrons are taken to have one mean free path λ, which isn't calculated. Correlations that make electrons heavier are left out."], "structure": {"cell": {"a": 6.233, "c": 10.673}, "sites": [["Ba", "1a", 0, 0, 0], ["Ba", "2h", "1/3", "2/3", 0.3333], ["Ba", "2i", "2/3", "1/3", 0.2049], ["Ga", "3k", 0.8035, 0.1965, 0.5], ["Al", "2g", 0, 0, 0.3554], ["Sn", "1c", "1/3", "2/3", 0]], "relaxed_in": "r²SCAN", "starting_structure": "a calculated one from the Open Quantum Materials Database"}, "values": {"plasma_frequency_eV": 1.9, "rms_fermi_velocity_1e5_m_per_s": 3.32, "resistivity_times_mean_free_path_1e-16_ohm_m2": 48.8, "lowest_plasma_frequency_eV": 1.53, "highest_plasma_frequency_eV": 2.47, "resistivity_times_mean_free_path_along_best_axis_1e-16_ohm_m2": 33.0, "resistivity_times_mean_free_path_along_worst_axis_1e-16_ohm_m2": 64.1}, "ground_state": {"method": "r²SCAN", "program": "dft", "energy_above_hull_meV_per_atom": 27, "magnetic_order": "none"}, "notes_on_the_results": {"notes": ["The plasma frequency is 1.53 eV in the ab plane and 2.47 along c, with a root mean square of 1.90. On their own k-mesh, these sums have 0.41 states per eV and atom at the Fermi level.", "The resistivity times λ is 64.1 × 10⁻¹⁶ Ω m² in the ab plane and 33.0 along c, with a harmonic mean of 48.8."]}, "run_times": {"this_property": ["r²SCAN single point with band energies (11 atoms, 196 k-points, bands at 30 k-points): 30 s on 4 vCPUs (AMD EPYC).", "r²SCAN single point with band energies, 2 runs (11 atoms, 196 k-points): 17 s (bands at 64 k-points) and 31 s (bands at 320 k-points) on 16 vCPUs (AMD EPYC).", "BoltzTraP2, band interpolation and Boltzmann transport, 2 runs (11 atoms, 4 bands): 3 s (30 irreducible k-points) and 3 s (64 irreducible k-points) on 4 vCPUs (AMD EPYC).", "Together these used 15 vCPU-minutes."]}}